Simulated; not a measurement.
{"formula": "FeGe(OH)6", "space_group": "P-1", "property": "relaxed structure and ground state", "method": {"name": "MS2", "program": "VASP 6.6.1", "in_general": "The crystal is relaxed with density functional theory in VASP, a plane-wave PAW code, using MS2, a meta-GGA functional, with spin. DFT starts from a learned potential's guess (PET-MAD or PET-OMat) where that lies near the starting structure, and from the starting structure too where the guess goes far. A few collinear magnetic orders are tried wherever a moment survives, and the relaxation keeps the starting symmetry unless such an order lowers it. All this is at 0 K, for perfectly ordered crystals, without zero-point energy, spin–orbit coupling, a Hubbard U or long-range dispersion forces. VASP gives the energies, forces and stresses, and our own optimiser moves the atoms and the cell, with the stress corrected for the finite cutoff. In our tests, runs on one structure settled in states up to 0.17 eV per atom apart, and volumes were up to 8% too small.", "caveats": ["The real crystal is in P4₂/n, with its H disordered. This is an ordered model of it."]}, "caution": "Some of these results are doubtful; see the notes after them.", "structure": {"cell": {"a": 7.304, "b": 7.356, "c": 7.359, "alpha": 89.94, "beta": 89.87, "gamma": 89.77}, "sites": [["Fe", "1a", 0, 0, 0], ["Fe", "1e", 0.5, 0.5, 0], ["Fe", "1f", 0.5, 0, 0.5], ["Fe", "1g", 0, 0.5, 0.5], ["Ge", "1b", 0, 0, 0.5], ["Ge", "1c", 0, 0.5, 0], ["Ge", "1d", 0.5, 0, 0], ["Ge", "1h", 0.5, 0.5, 0.5], ["O", "2i", 0.0581, 0.0692, 0.2617], ["O", "2i", 0.0682, 0.4329, 0.2405], ["O", "2i", 0.0789, 0.7583, 0.4405], ["O", "2i", 0.0817, 0.7418, 0.0511], ["O", "2i", 0.2388, 0.4366, 0.9252], ["O", "2i", 0.2421, 0.063, 0.5716], ["O", "2i", 0.2597, 0.0722, 0.9347], ["O", "2i", 0.2597, 0.4253, 0.56], ["O", "2i", 0.4186, 0.9457, 0.241], ["O", "2i", 0.4215, 0.5565, 0.2569], ["O", "2i", 0.4321, 0.7384, 0.5681], ["O", "2i", 0.4401, 0.7599, 0.9328], ["H", "2i", 0.0628, 0.2032, 0.2573], ["H", "2i", 0.0883, 0.7553, 0.3075], ["H", "2i", 0.1986, 0.4662, 0.2459], ["H", "2i", 0.209, 0.7425, 0.0081], ["H", "2i", 0.2424, 0.4434, 0.7914], ["H", "2i", 0.2429, 0.0556, 0.7054], ["H", "2i", 0.2573, 0.2911, 0.5551], ["H", "2i", 0.2576, 0.2058, 0.9435], ["H", "2i", 0.2915, 0.9891, 0.2419], ["H", "2i", 0.3015, 0.7451, 0.5355], ["H", "2i", 0.4113, 0.6895, 0.2556], ["H", "2i", 0.4371, 0.7581, 0.7992]], "relaxed_in": "MS2", "starting_structure": "one from the Crystallography Open Database (Ross et al., American Mineralogist, 1988), to which we added H by geometry", "before_relaxation": {"space_group": "P1", "cell": {"a": 7.488, "b": 7.594, "c": 7.594, "alpha": 90, "beta": 90, "gamma": 90}, "sites": [["Fe", "1a", 0, 0, 0], ["Fe", "1a", 0, 0.5, 0.5], ["Fe", "1a", 0.5, 0, 0.5], ["Fe", "1a", 0.5, 0.5, 0], ["Ge", "1a", 0, 0, 0.5], ["Ge", "1a", 0, 0.5, 0], ["Ge", "1a", 0.5, 0, 0], ["Ge", "1a", 0.5, 0.5, 0.5], ["O", "1a", 0.065, 0.073, 0.268], ["O", "1a", 0.065, 0.427, 0.232], ["O", "1a", 0.083, 0.733, 0.057], ["O", "1a", 0.083, 0.767, 0.443], ["O", "1a", 0.233, 0.063, 0.579], ["O", "1a", 0.233, 0.437, 0.921], ["O", "1a", 0.267, 0.079, 0.937], ["O", "1a", 0.267, 0.421, 0.563], ["O", "1a", 0.417, 0.557, 0.267], ["O", "1a", 0.417, 0.943, 0.233], ["O", "1a", 0.435, 0.732, 0.573], ["O", "1a", 0.435, 0.768, 0.927], ["O", "1a", 0.565, 0.232, 0.073], ["O", "1a", 0.565, 0.268, 0.427], ["O", "1a", 0.583, 0.057, 0.767], ["O", "1a", 0.583, 0.443, 0.733], ["O", "1a", 0.733, 0.579, 0.437], ["O", "1a", 0.733, 0.921, 0.063], ["O", "1a", 0.767, 0.563, 0.079], ["O", "1a", 0.767, 0.937, 0.421], ["O", "1a", 0.917, 0.233, 0.557], ["O", "1a", 0.917, 0.267, 0.943], ["O", "1a", 0.935, 0.573, 0.768], ["O", "1a", 0.935, 0.927, 0.732], ["H", "1a", 0.0227, 0.1965, 0.2717], ["H", "1a", 0.098, 0.7688, 0.3135], ["H", "1a", 0.1963, 0.4359, 0.2196], ["H", "1a", 0.2124, 0.7271, 0.0308], ["H", "1a", 0.216, 0.0491, 0.7075], ["H", "1a", 0.2178, 0.462, 0.7939], ["H", "1a", 0.2824, 0.2997, 0.5176], ["H", "1a", 0.2879, 0.2068, 0.9522], ["H", "1a", 0.2896, 0.9767, 0.2244], ["H", "1a", 0.303, 0.7289, 0.5668], ["H", "1a", 0.4159, 0.6869, 0.2785], ["H", "1a", 0.4747, 0.7769, 0.803], ["H", "1a", 0.5237, 0.2194, 0.1962], ["H", "1a", 0.5886, 0.3134, 0.7201], ["H", "1a", 0.6963, 0.2832, 0.4233], ["H", "1a", 0.7091, 0.021, 0.7825], ["H", "1a", 0.7216, 0.7069, 0.4594], ["H", "1a", 0.726, 0.7974, 0.0222], ["H", "1a", 0.7762, 0.9521, 0.2918], ["H", "1a", 0.7836, 0.5463, 0.2072], ["H", "1a", 0.7914, 0.2798, 0.9815], ["H", "1a", 0.8034, 0.5682, 0.7798], ["H", "1a", 0.9015, 0.2142, 0.6851], ["H", "1a", 0.9726, 0.8023, 0.7243]]}}, "values": {"volume_Å3_per_atom": 7.06, "density_g_per_cm3": 3.87, "formation_energy_eV_per_atom": -1.174, "band_gap_eV": 2.04, "least_direct_gap_eV": 2.04, "magnetic_order": "none"}, "notes_on_the_results": {"notes": ["Relaxed FeGe(OH)₆: space group P-1, 56 atoms in the primitive cell, 7.06 Å³ per atom, 3.87 g/cm³", "The crystal began in space group P1 with 56 atoms in the primitive cell, and ended within 0.03 Å of this higher symmetry.", "Neighbours: Fe1, Fe2, Fe3 and Fe4 have 6 O at 2.01 to 2.05 Å [FeO₆ octahedron, angles 85 to 95°]. Ge1, Ge2, Ge3 and Ge4 have 6 O at 1.87 to 1.92 Å [GeO₆ octahedron]. O1, O2, O3, O4, O5, O6, O7, O8, O9, O10, O11 and O12 have 1 H at 0.98 to 0.99 Å, 1 Ge at 1.87 to 1.92 Å and 1 Fe at 2.01 to 2.05 Å (Ge–O–Fe 137 to 140°). H1, H5, H6, H7, H8 and H12 have 1 O at 0.98 to 0.99 Å, and face 1 O at 1.69 to 1.71 Å (O–H···O 171 to 178°). H2, H3, H4, H9, H10 and H11 have 1 O at 0.98 to 0.99 Å, and face 1 O at 1.76 to 1.89 Å (O–H···O 171 to 176°). The shortest Fe–Ge distance is 3.65 Å.", "DFT ends in this structure both from the starting structure and from a learned potential's guess.", "Formation energy: −1.174 eV per atom, from ferromagnetic bcc Fe (space group Im-3m), Ge (space group Fd-3m), O₂ molecules and H₂ molecules.", "Magnetism: undecided, since the lowest states are too close to rank with confidence. One has a net moment of 2.0 μB per formula unit, and the results here are for another, which has no moments.", "This is the lowest state found from nine collinear starts. On the structure relaxed from parallel spins, rougher runs with fewer k-points give the states these energies in meV per Fe, by the share of pairs that are opposed: none of Fe1–Fe3 at 5.30 Å, none of Fe2–Fe4 at 5.30 Å and all of Fe1–Fe2 at 5.30 Å (3.4 μB on Fe), −23; all of Fe1–Fe3 at 5.30 Å, none of Fe2–Fe4 at 5.30 Å and none of Fe1–Fe2 at 5.30 Å (3.4 μB on Fe), −23; all of Fe1–Fe3 at 5.30 Å, all of Fe2–Fe4 at 5.30 Å and all of Fe1–Fe2 at 5.30 Å (3.4 μB on Fe), −23; parallel (3.4 μB on Fe), 0. With each relaxed and with the full k-points, this state lies 122 meV per Fe below parallel spins. The list leaves out further states, from −23 up.", "Band gap (MS2): 2.04 eV, direct, at Γ."]}, "run_times": {"this_calculation": ["The learned potential PET-OMat, first guess at the structure, which DFT may not use (56 atoms): 25 s on 4 vCPUs (AMD EPYC).", "VASP, MS2 single point, 11 runs (56 atoms, 16 k-points, light settings): from 5.0 min to 1.8 h (spin-polarised) on 16 vCPUs, summing to 9.5 h.", "VASP, MS2 single point, 2 runs (56 atoms, 48 k-points, spin-polarised): 97 min to 2.2 h each on 32 vCPUs (AMD EPYC).", "The learned potential PET-OMat, finite-difference Hessian to precondition DFT's relaxation, 7 runs (56 atoms): 43 to 63 s each on 4 vCPUs, summing to 5.8 min.", "VASP, MS2 relaxation, 6 runs (56 atoms): from 60 min (48 k-points, 4 steps) to 6.1 h (48 k-points, spin-polarised, 7 steps) on 32 vCPUs (AMD EPYC), summing to 26 h.", "VASP, MS2 relaxation (56 atoms, 16 k-points, 11 steps): 84 min on 16 vCPUs (Intel Xeon).", "VASP, MS2 relaxation, unfinished (56 atoms, 16 k-points, spin-polarised): 5.0 h on 32 vCPUs (AMD EPYC).", "VASP, MS2 single point with band energies (56 atoms, 36 k-points, bands at 75 k-points): 82 min on 16 vCPUs (Intel Xeon).", "Together these used 1323 vCPU-hours."]}}